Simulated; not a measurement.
{"material": "amorphous Sb₅₉Sn₆Se₃₅", "nominal_atomic_percent": {"Sb": 59.0, "Se": 35.0, "Sn": 6.0}, "how_its_cells_were_made": "A learned potential (a NEP) cooled 6 melts of about 100 atoms (starting temperature 1200 K) at 0.7 to 2.1 K/ps, under 0.3 GPa, and another, PET-MAD, annealed them. VASP, in r²SCAN+rVV10 without spin, then relaxed each glass's atoms and volume at 0 K. The melts were cooled under a load, which was chosen to bring six trial glasses near their measured densities. So fast a quench leaves more disorder than a real glass has, and the composition may really crystallise or unmix.", "cell": "Number 3 of 6. One cell's values scatter about the glass's.", "atoms_in_the_cell": {"Sb": 58, "Se": 34, "Sn": 6}, "structure": {"method": "A learned potential's quench, last relaxed in r²SCAN+rVV10 by our DFT code.", "cubic_cell_side_angstrom": 14.502, "positions_angstrom": {"Sb": [[6.16, 7.59, 8.82], [6.81, 12.86, 4.26], [2.44, 8.41, 2.75], [4.94, 4.33, 12.01], [3.62, 12.89, 3.03], [1.84, 5.83, 3.96], [3.61, 13.33, 7.35], [9.9, 2.22, 13.18], [13.46, 12.95, 10.49], [3.22, 13.17, 14.1], [14.22, 0.39, 12.59], [4.65, 9.59, 4.2], [11.55, 9.1, 5.76], [6.98, 7.42, 11.6], [4.04, 10.36, 13.85], [5.84, 5.84, 2.13], [12.01, 9.67, 11.52], [10.13, 12.8, 7.01], [0.34, 3.88, 9.67], [1.35, 11.89, 1.51], [14.02, 12.18, 6.23], [7.53, 12.89, 8.72], [13.57, 4.23, 13.77], [2.34, 1.59, 12.15], [8.73, 14.3, 12.06], [2.55, 2.05, 9.25], [6.75, 1.12, 8.2], [2.14, 4.85, 1.17], [12.96, 1.37, 8.06], [9.38, 6.87, 6.74], [11.12, 12.1, 2.86], [12.08, 10.87, 7.97], [6.11, 1.04, 12.09], [11.88, 0.16, 5.65], [12.06, 8.25, 1.24], [5.81, 11.58, 6.71], [4.53, 3.01, 5.84], [7.75, 0.73, 5.51], [6.28, 7.23, 4.59], [13.08, 6.52, 8.46], [1.61, 4.45, 12.28], [1.69, 11.18, 7.95], [2.06, 2.27, 4.56], [5.82, 0.42, 0.38], [5.27, 13.14, 10.76], [10.76, 6.6, 13.64], [10.12, 2.51, 5.82], [4.05, 5.85, 5.77], [10.08, 10.33, 0.77], [6.36, 2.46, 3.71], [13.32, 10.51, 3.94], [6.29, 10.77, 11.99], [2.39, 7.5, 8.9], [1.97, 13.93, 5.08], [8.28, 8.87, 2.52], [2.33, 1.11, 1.85], [9.16, 11.27, 4.78], [2.41, 12.76, 11.32]], "Se": [[4.5, 3.96, 9.54], [11.19, 12.07, 11.93], [7.67, 5.16, 7.89], [1.39, 5.33, 7.72], [7.64, 4.86, 11.88], [8.21, 13.08, 14.35], [0.1, 6.52, 0.83], [6.14, 10.37, 2.12], [11.36, 1.09, 0.53], [7.93, 2.36, 0.56], [14.35, 13.85, 2.32], [5.11, 9.92, 9.78], [2.71, 9.06, 6.79], [12.73, 6.39, 11.92], [7.89, 8.99, 7.48], [4.47, 6.9, 12.04], [0.53, 14.43, 8.6], [13.65, 7.6, 6.09], [10.78, 6.74, 3.35], [11.57, 4.63, 6.89], [9.01, 1.85, 9.3], [3.98, 7.34, 0.96], [2.28, 10.21, 11.93], [13.49, 9.69, 13.71], [8.01, 4.42, 4.15], [10.71, 7.63, 8.88], [11.29, 2.74, 3.52], [0.12, 8.54, 9.62], [12.66, 2.3, 11.88], [11.5, 14.4, 9.66], [4.2, 2.58, 0.71], [7.72, 7.03, 0.73], [0.21, 2.97, 1.43], [9.75, 8.67, 12.42]], "Sn": [[9.48, 4.49, 9.7], [12.79, 5.18, 4.47], [9.73, 4.53, 2.06], [0.56, 7.66, 12.81], [12.67, 13.22, 0.23], [9.15, 0.24, 1.86]]}}, "density": {"method": "The volume that VASP's r²SCAN+rVV10 gave after the learned potential's quench.", "known_error": "It was about 4% under the measured density in 32 chalcogenide glasses and films.", "g_per_cm3": 5.69}, "thermal_conductivity": {"method": "Calculated by the harmonic theory of Allen and Feldman, in r²SCAN+rVV10 without spin, by our plane-wave PAW DFT code. That relaxed the cell's atoms again at its volume, to 0.003 eV/Å, and found its force constants by perturbation theory, at 300 eV and Γ. They were interpolated to 4×4×4 wavevectors. The long-ranged forces of the Born charges are left out in this cell, and the levels there are smeared by 0.05 eV. A mode's diffusivity sums its couplings to the others by the heat flux, and we gave that sum's delta function a Gaussian's standard deviation of 0.34 meV, which is four spacings of the lower half of the modes. The modes have Bose–Einstein statistics, and the structure is frozen at every temperature. Anharmonicity, the long free paths of sound waves, any electrons' heat and a film's interfaces are left out.", "known_error": "It usually reads low, and it failed its check on changes. For about 35 chalcogenide glasses and films at room temperature, it gave a median of about 0.75 of the measured value, and 0.6 to 1.15 for eight in ten. Most bulk selenides read about 0.7, as did Ge₂Sb₂Te₅, the best-measured film, while one laboratory's films and two Te-rich glasses mostly read high. It followed the changes among bulk Ge–Ga–Se glasses, but among like tellurides it did worse than assuming none. Other temperatures are unchecked, and many such glasses soften or crystallise below 600 K.", "cautions": ["Some of these results are doubtful; see the notes after them."], "at_300_k_w_per_m_k": 0.162, "along_x_y_and_z_at_300_k_w_per_m_k": [0.167, 0.193, 0.127], "by_temperature_w_per_m_k": {"100 K": 0.151, "150 K": 0.158, "200 K": 0.16, "250 K": 0.162, "300 K": 0.162, "400 K": 0.163, "500 K": 0.164, "600 K": 0.164}, "notes_on_the_results": {"cautions": ["In this cell, some interpolated modes away from Γ are imaginary, and are left out.", "Its response to a field was very uneven, or off by over 10% by the program's estimate, so it was run again without the field."]}}, "notes_on_the_results": {"remarks": ["4 of the 6 melts showed Bragg peaks at first, and ended amorphous only when cooled again, faster."]}, "run_times": ["r²SCAN+rVV10 relaxation, perturbation theory with a field and Allen–Feldman sums in our DFT code (98 atoms): 1,175 s on 16 vCPUs (AMD EPYC).", "r²SCAN+rVV10 relaxation, perturbation theory and Allen–Feldman sums in our DFT code (98 atoms): 1,231 s on 16 vCPUs (AMD EPYC)."]}